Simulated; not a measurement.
{"formula": "CsYS4", "space_group": "P4/nbm", "property": "orbital make-up of the electronic states", "method": {"name": "r²SCAN+rVV10, with Löwdin's projections of the states", "program": "our DFT code", "known_error": "In our tests on 61 crystals, our DFT code and VASP agreed within 0.05 eV on a centre and 1 point on a share nine times in ten, but another choice of orbitals often changes a share by 10 to 60% of itself, and typically moves a centre by 0.1 eV, or by 0.3 for an early metal's d and 0.7 for a metal's p."}, "notes": ["Our DFT code projects the states on free atoms' orbitals, made orthogonal by Löwdin's method, and our own script averages over energy, so counts and shares are approximate.", "A shell's centre is the mean energy of the middle 80% of its filled states, over all its element's atoms, and its marks are the means around their 10% and 90% points. Its count includes its share of the bonds, so a formally empty shell has one too.", "Energies are from the valence-band top, and states are counted down to −17 eV. A shell may have gaps between its marks, so its centre is a mean and needn't be a level. Weight in a distant band can pull a mark far out, and the centre too.", "The shares of the highest filled and the lowest empty state are means over any states that are degenerate with them. Those within 0.3 eV can differ, since a flatter band nearby can outweigh that state.", "The rest of the states lies in shells that aren't named, such as most elements' outer s, or in no orbital, as between the atoms. Most metals' empty p shells aren't projected on, so their neighbours' counts and shares take in part of that weight.", "The empty d shell of Cs isn't projected on, so the other atoms' shares take in part of that weight.", "The d shell of Y is wide enough to take in part of the neighbours' states, so its weight in the filled states can be too high.", "These states are calculated without spin–orbit coupling, which would split Cs 5p.", "The remaining notes are on the crystal's structure and ground state.", "The gap in r²SCAN+rVV10 is typically 20 to 30% too narrow, by our tests."], "values": {"filled_shells": {"Cs 5p": {"electrons_per_atom": 6.0, "centre_eV": -9.02, "lower_mark_eV": -9.4, "upper_mark_eV": -8.6}, "Y 4d": {"electrons_per_atom": 1.8, "centre_eV": null, "lower_mark_eV": null, "upper_mark_eV": -1.3}, "S 3p": {"electrons_per_atom": 4.5, "centre_eV": -3.47, "lower_mark_eV": -6.8, "upper_mark_eV": -1.3}}, "shares_within_0.3_eV_of_the_valence_band_top_percent": {"S 3p": 91, "Y 4d": 7, "the rest": 1}, "shares_within_0.3_eV_of_the_conduction_band_bottom_percent": {"S 3p": 48, "Y 4d": 30, "the rest": 22}, "shares_of_the_highest_filled_state_percent": {"S 3p": 94, "Y 4d": 6, "the rest": 1}, "shares_of_the_lowest_empty_state_percent": {"S 3p": 44, "Y 4d": 32, "the rest": 24}}, "structure": {"origin_choice": 2, "cell": {"a": 5.943, "c": 8.57}, "sites": [["Cs", "2a", 0.25, 0.25, 0], ["Y", "2b", 0.25, 0.25, 0.5], ["S", "8m", 0.1248, 0.8752, 0.3119]], "relaxed_in": "r²SCAN+rVV10", "starting_structure": "a calculated one, made by putting other elements into a structure from the Materials Project or the Crystallography Open Database and relaxing it with the learned potential PET-OMat"}, "ground_state": {"method": "r²SCAN+rVV10", "program": "our DFT code", "energy_above_hull_meV_per_atom": 2, "magnetic_order": "none"}, "notes_on_the_results": {"notes": ["Part of Y 4d lies far down, among the s bands, which pull its lower mark down to −12.9 eV, and can pull its centre too, which comes out at −4.18 eV, so neither is given as a value.", "The highest energy at which Cs 5p holds most of the states is −8.69 eV, and the next band begins 2.45 eV above that."]}, "run_times": {"this_property": ["Our DFT code, r²SCAN+rVV10 single point with density of states (12 atoms, 75 k-points, 700-point k-mesh for the density of states): 22 s on 16 vCPUs (Intel Xeon)."]}}